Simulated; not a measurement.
{"what": "Modifying a surface, as before an etch: added H, on bare CoSi₂(111), ending in a Si–Co–Si trilayer", "coverage": "4 H atoms in the cell, which is 3.6 per nm², or 4/9 for each (1×1) cell of the unreconstructed face", "series": "The coverage changes, through 1, 4, 9, 14, 18 and 27 in the cell.", "method": "Plane-wave PAW DFT in our DFT code, with a smooth cutoff centred on 570 eV, a shifted 3×3 mesh, a dipole correction, and Gaussian smearing of 0.2 eV, extrapolated to zero. Slabs and gases were relaxed in r²SCAN+rVV10. RPBE and rev-vdW-DF2 are single points on the r²SCAN+rVV10 structures and lattice, and of those only rev-vdW-DF2 has dispersion. The cell keeps the untreated lattice, so a modified layer can be strained. Energies have no zero-point, thermal or spin–orbit terms, and none is a barrier. Each slab's energy had a search for lower electronic states, spin-polarised ones included. Each gas is the lowest of a few shapes, in each functional's own lowest spin, which needn't be the measured ground state.", "starting_surface": "Co₂₇Si₅₄, over 109.8 Å². The slab was cut from the bulk crystal, with 3 Si–Co–Si trilayers. The lowest is held at the bulk's places.", "search": "Basin hopping with short anneals, on the learned potentials PET-MAD-XS and PET-MAD-S (1.6), which have no spin, tried 5,488 structures, with the added atoms on the surface, in its bonds and beneath it. The lowest structures with other added elements were also tried here, first on a learned potential. The surface's own atoms could move, but none was added or lost. A structure didn't count if a molecule had come off (but for a hydride that hydrogen bonds hold), if two like added atoms had bonded, if one lay among the held atoms, or if it stood over 6 Å above the starting top. DFT calculated 16 of them and relaxed 9, with PET-MAD-S choosing the optimiser's steps. DFT ranked them without spin, apart from the few that had a search for lower states. The lowest in this cell needn't be the real surface's form, nor one that it can reach.", "known_errors": "This surface's values haven't been checked against measurements. On elemental metals, r²SCAN+rVV10 overbound 14 measured adatoms by a mean 12% of their bonds (0.41 eV), and RPBE erred by 5%. Against nine measured enthalpies of reactions among main-group gases, the bare electronic energies were off by a mean 2% (0.16 eV) in r²SCAN+rVV10, 8% in RPBE, 5% in rev-vdW-DF2 and 2% in HSE06. Against four of tungsten's fluorides, which also lack spin–orbit coupling, r²SCAN+rVV10 overbound by a mean 7% (0.9 eV). Removal energies haven't been checked against measurements, and aren't etch rates. They can jump by several eV between coverages, with how well the hole heals. Of about 1,600 whose remaining atoms another calculation also reached, a fifth were over 10% lower with the rest in its lowest known form. RPBE's removal energies can be far below the others'. In one test each on Si, TiN and HfO₂, relaxing the slabs in RPBE at its own volume raised them by 1, 5 and 19% (up to 0.65 eV), which closed under a fifth of that difference. A second search, twice as hard and from another seed, ended over 0.05 eV a cell above or below the first in 3 of 78 plain overlayers, and in 33 of 76 rebuilt layers. Those 33 differed by a median 3% of the mean reaction energy (0.04 eV), and four by over 10%. On the same structures and one k-point, VASP differed from our DFT code by a mean 0.7% in both 173 reaction energies (0.01 eV) and 100 removal energies (0.03 eV). ", "lowest_structure_in_r²SCAN+rVV10": "The added atoms lie on the surface, and break none of its back bonds.", "reaction_energies_eV (negative is downhill)": [{"reaction": "1/2 H₂(g) → H(surface)", "mean_from_the_starting_surface": {"r²SCAN+rVV10": -0.65, "RPBE": -0.4, "rev-vdW-DF2": -0.49}, "methods_on_its_sign": "they agree", "mean_from_1_to_4_in_the_cell": {"r²SCAN+rVV10": -0.67, "RPBE": -0.4, "rev-vdW-DF2": -0.49}}, {"reaction": "H(g) → H(surface)", "mean_from_the_starting_surface": {"r²SCAN+rVV10": -2.99, "RPBE": -2.69, "rev-vdW-DF2": -2.92}, "methods_on_its_sign": "they agree"}], "taking_off_an_atom": {"about": "The energy to take one atom of the surface into the gas, alone or with ligands from within 5 Å. PET-MAD-S ranked up to 12 unlike atoms that have enough within that reach, mostly with only their own and the nearest others, and DFT relaxed what the easiest of those left behind. That had no further search, so each value is an upper bound on its reaction's energy in this cell. A lone atom was taken from a modified site. Bonds and moves are net changes, since a like atom can drop into the hole. Only these products were tried.", "from_this_surface": [{"leaves_as": "Co(g)", "its_unpaired_electrons_in_r²SCAN+rVV10": 3, "energy_eV": {"r²SCAN+rVV10": 6.61, "RPBE": 6.0, "rev-vdW-DF2": 6.89}, "methods_on_the_sign": "they agree", "bonds_cut": {"Co–Si": 7, "Co–H": 1}, "atoms_tried": 2, "largest_move_of_the_rest_Å": 0.37}, {"leaves_as": "SiH₄(g)", "its_unpaired_electrons_in_r²SCAN+rVV10": 0, "energy_eV": {"r²SCAN+rVV10": 4.7, "RPBE": 2.93, "rev-vdW-DF2": 3.79}, "methods_on_the_sign": "they agree", "bonds_cut": {"Co–Si": 4, "Co–H": 4, "Si–H": 4}, "its_ligands": "It had none of its 4 ligands, and took 4 from other atoms.", "atoms_tried": 1, "largest_move_of_the_rest_Å": 0.36, "with_the_rest_in_its_lowest_known_form": {"about": "Another calculation reached a lower structure of the remaining atoms, by taking SiS off the surface with added S (1 in the cell). Getting there from this one may take several hops, which weren't calculated.", "energy_eV": {"r²SCAN+rVV10": 4.24, "RPBE": 2.72, "rev-vdW-DF2": 3.55}}}], "from_the_starting_surface": [{"leaves_as": "Co(g)", "its_unpaired_electrons_in_r²SCAN+rVV10": 3, "energy_eV": {"r²SCAN+rVV10": 6.18, "RPBE": 5.77, "rev-vdW-DF2": 6.63}, "methods_on_the_sign": "they agree", "bonds_cut": {"Co–Si": 7}, "atoms_tried": 1, "largest_move_of_the_rest_Å": 0.15}]}, "the_modified_layer": {"about": "All in r²SCAN+rVV10, as means over each group. For the surface's own atoms, two numbers are the values before and after the modification. Bonds are judged by distance. A back bond joins two of the starting surface's atoms, other than H and terminal groups, and counts as broken once it's 25% longer or another atom has gone into it. ICOHP (more negative for a stronger covalent bond, and not a bond energy) and the bond order ICOBI come from our DFT code's own, still provisional projection, and compare only between bonds of the same elements. Bader's charges are left out where their basins are in doubt. Löwdin's depend on the projection, and show only trends.", "added_atoms": [{"atoms": "4 H, bonded to 1 Co and 1 Si", "height_over_those_Å": 1.16, "Bader_charge_e": -0.46, "Löwdin_charge_e": -0.08, "H–Co": {"length_Å": 1.591, "ICOHP_eV": -1.65, "ICOBI": 0.24}, "H–Si": {"length_Å": 1.707, "ICOHP_eV": -3.73, "ICOBI": 0.48}}], "lowest_and_highest_added_atom_over_the_starting_top_Å": [0.88, 0.88], "mean_distance_to_the_nearest_like_added_atom_Å": {"H": 2.99}, "the_surface's_atoms": [{"atoms": "4 Co, bonded to 1 H of the added atoms", "rise_Å": 0.12, "Bader_charge_e": [-1.02, -0.84], "change_of_Löwdin_charge_e": 0.02, "back_bonds_an_atom": {"before": 7.0, "kept": 7.0}, "kept_back_bonds": {"to": "Si", "length_Å": [2.287, 2.315], "ICOHP_eV": [-2.06, -1.86], "ICOBI": [0.352, 0.316]}}, {"atoms": "1 Si, bonded to 1 H of the added atoms", "rise_Å": 0.03, "Bader_charge_e": [0.41, 0.77], "change_of_Löwdin_charge_e": 0.07, "back_bonds_an_atom": {"before": 3.0, "kept": 3.0}, "kept_back_bonds": {"to": "Co", "length_Å": [2.264, 2.261], "ICOHP_eV": [-2.43, -2.26], "ICOBI": [0.438, 0.396]}}, {"atoms": "1 Si, bonded to 3 H of the added atoms", "rise_Å": -0.05, "Bader_charge_e": [0.41, 1.63], "change_of_Löwdin_charge_e": 0.3, "back_bonds_an_atom": {"before": 3.0, "kept": 3.0}, "kept_back_bonds": {"to": "Co", "length_Å": [2.264, 2.203], "ICOHP_eV": [-2.43, -1.96], "ICOBI": [0.438, 0.288]}}], "broken_back_bonds_in_the_cell": 0}, "levels_eV": {"work_function_before_and_after": {"r²SCAN+rVV10": [5.33, 4.99], "RPBE": [5.05, 4.74], "rev-vdW-DF2": [5.3, 4.99]}, "its_change": {"r²SCAN+rVV10": -0.34, "RPBE": -0.31, "rev-vdW-DF2": -0.31}}, "other_structures": {"others_that_r²SCAN+rVV10_relaxed_to_within_0.01_to_0.2_eV_a_cell": 7}, "structure": {"about": "Relaxed in r²SCAN+rVV10, in Cartesian Å, and without its 36 deepest atoms.", "cell": [[11.259, 0.0, 0.0], [-5.629, 9.75, 0.0], [0.0, 0.0, 27.0]], "added": ["H 6.87 6.13 10.47", "H 1.23 2.88 10.47", "H 4.39 6.13 10.47", "H 5.63 3.98 10.47"], "others": ["Si -0.05 2.14 9.62", "Si 0.00 8.66 9.59", "Si 3.73 8.72 9.58", "Si 7.54 2.12 9.58", "Si -1.83 5.40 9.57", "Si -3.74 8.71 9.57", "Si 1.84 5.45 9.57", "Si 3.77 2.11 9.57", "Si 5.63 5.42 9.54", "Co 1.89 3.26 9.07", "Co 7.49 6.49 9.05", "Co 3.78 6.49 9.04", "Co 5.63 3.27 9.04", "Co 5.63 9.75 8.95", "Co 9.38 3.24 8.95", "Co 0.00 6.50 8.93", "Co -1.87 9.75 8.93", "Co 1.86 9.74 8.92", "Si -1.89 7.57 8.14", "Si 3.73 4.32 8.14", "Si 1.91 7.57 8.13", "Si 5.64 1.11 8.13", "Si 0.01 4.31 8.13", "Si 1.87 1.09 8.13", "Si 7.53 4.32 8.12", "Si 5.63 7.60 8.12", "Si 9.37 1.07 8.10", "Si -3.75 6.50 6.67", "Si 1.88 3.25 6.67", "Si 3.76 6.50 6.67", "Si 5.63 3.25 6.67", "Si -5.63 9.75 6.64", "Si -1.87 3.25 6.64", "Si 0.00 6.49 6.63", "Si 3.75 0.00 6.63", "Si 1.88 9.75 6.62", "Co 3.75 4.33 5.87", "Co 7.50 4.34 5.86", "Co 5.63 7.57 5.86", "Co 0.01 4.32 5.85", "Co 1.87 1.10 5.85", "Co -1.88 7.58 5.85", "Co 1.89 7.57 5.84", "Co 5.63 1.09 5.84", "Co 9.39 1.08 5.83"]}, "run_times": ["r²SCAN+rVV10 relaxation of the starting surface in our DFT code, with other functionals' single points (81 atoms): 1,165 s on 16 vCPUs (AMD EPYC).", "r²SCAN+rVV10 relaxations of a gas in our DFT code, with other functionals' single points, 4 runs (1 to 5 atoms): 29 to 666 s each on 8 vCPUs (AMD EPYC).", "relaxations with the treatment undone, on the learned potential PET-MAD-S (1.6): 31 s on 32 vCPUs (AMD EPYC).", "r²SCAN+rVV10 relaxations of the surfaces that products leave behind, in our DFT code, with other functionals' single points, 2 runs (80 atoms): 651 to 1,673 s each on 32 vCPUs (Intel Xeon).", "basin hopping on the learned potentials PET-MAD-XS and PET-MAD-S (1.6), 2 runs (85 atoms): 595 to 769 s each on 16 vCPUs (AMD EPYC).", "r²SCAN+rVV10 relaxations of a coverage's candidates in our DFT code, with other functionals' single points (85 atoms): 2,461 s on 32 vCPUs (Intel Xeon).", "relaxations with a learned potential, and not DFT, 2 runs (85 atoms): 1 s each on one shared H100."]}